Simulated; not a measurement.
{"formula": "Ni4CuN", "space_group": "C2/c", "property": "relaxed structure and formation energy", "method": {"name": "r²SCAN", "program": "dft", "known_error": "On alloys and other crystals with few anions or none in our tests, it missed measured formation enthalpies by 0.05 eV per atom and volumes by 1.5% on average. Its competing phases and elements may have used any of our builds. Put on one zero, their energies agreed within 0.13 meV per atom in nine of ten, but about one magnetic run in fifty ended in another state."}, "notes": ["A learned potential took the relaxation's first steps, and DFT finished it. No distortion of lower symmetry was looked for, except any that an order of spins or orbitals brings, so the crystal may be unstable against one.", "The hull is built from a list of measured and predicted phases of these elements, in the same method. Most of those were relaxed by a learned potential and then loosely by DFT, which in a few left the potential's cell as it was.", "In our tests the cohesive energies of 22 transition metals missed by 0.4 eV per atom on average, and a compound carries its elements' errors in proportion.", "The states at the Fermi level are averaged over about 0.1 eV.", "A label such as Ni1 counts that element's sites, in the structure's order.", "The formation energy is relative to ferromagnetic fcc Ni, fcc Cu and N₂ molecules.", "Our list of phases has no other structure of this formula, so none was compared."], "values": {"formation_energy_eV_per_atom": 0.035, "energy_above_hull_meV_per_atom": 51, "cohesive_energy_eV_per_atom": 4.51, "band_gap_eV": 0.0, "states_at_fermi_level_per_eV_per_atom": 0.56, "unenhanced_sommerfeld_coefficient_mJ_per_K2_per_mol_of_atoms": 1.32, "density_g_per_cm3": 8.56, "volume_Å3_per_atom": 10.09, "magnetic_order": "none", "dimensions_of_bonding": 3, "is_polar": false, "nearest_neighbours_Å": {"Ni–N": 1.84, "Ni–Cu": 2.51}, "neighbours": {"Ni1": "1 N at 1.85 Å, 9 Ni at 2.43 to 2.66 Å and 3 Cu (1 at 2.51, 1 at 2.53 and 1 at 2.60 Å)", "Ni2": "2 N at 1.84 and 1.85 Å (130° apart), 2 Cu at 2.52 and 2.53 Å and 10 Ni at 2.56 to 2.66 Å", "Cu": "10 Ni at 2.51 to 2.60 Å and 2 Cu at 2.63 Å [anticuboctahedron]", "N": "6 Ni (2 at 1.84 and 4 at 1.85 Å) [NNi₆ octahedron]"}, "lowest_mixture_of_other_formulas": [{"formula": "Ni3CuN", "space_group": "Pm-3m", "share_of_atoms": 0.833, "formation_energy_eV_per_atom": -0.019, "structure_is_from": "the Materials Project"}, {"formula": "Ni", "share_of_atoms": 0.167}], "energy_above_that_mixture_meV_per_atom": 51}, "structure": {"cell": {"a": 11.273, "b": 4.499, "c": 4.97, "beta": 106.05}, "sites": [["Ni", "8f", 0.0944, 0.0857, 0.9416], ["Ni", "8f", 0.1954, 0.4155, 0.6483], ["Cu", "4e", 0, 0.4031, 0.25], ["N", "4c", 0.25, 0.25, 0]], "relaxed_in": "r²SCAN", "before_relaxation": {"source": "a calculated one from the Alexandria database", "space_group": "C2/c", "cell": {"a": 11.384, "b": 4.536, "c": 5.032, "beta": 106.16}, "sites": [["Ni", "8f", 0.0945, 0.0857, 0.9416], ["Ni", "8f", 0.1959, 0.4165, 0.6497], ["Cu", "4e", 0, 0.4031, 0.25], ["N", "4c", 0.25, 0.25, 0]]}}, "notes_on_the_results": {"notes": ["No lower state came from starting with parallel or opposed spins."]}, "run_times": {"relaxation_and_ground_state": ["The learned potential PET-OMat, first guess at the structure, which DFT may not use (12 atoms): 12 s on 4 vCPUs (AMD EPYC).", "r²SCAN single point, 2 runs (12 atoms): 16 s (280 k-points, light settings) and 22 s (75 k-points, spin-polarised) on 4 vCPUs (AMD EPYC).", "r²SCAN single point, 9 runs: from 9 s (12 atoms, 280 k-points, spin-polarised, light settings) to 28 s (24 atoms, 140 k-points, spin-polarised, light settings) on 16 vCPUs (AMD EPYC), summing to 2.5 min.", "r²SCAN relaxation (12 atoms, 360 k-points, 6 steps): 19 s on 16 vCPUs (AMD EPYC).", "r²SCAN single point with band energies (12 atoms, 405 k-points, bands at 498 k-points): 21 s on 16 vCPUs (AMD EPYC).", "Together these used 55 vCPU-minutes."]}}